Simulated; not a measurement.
{"formula": "MgPd6Zn5", "space_group": "Cmmm", "property": "Bader charges", "method": {"name": "r²SCAN, with Bader's analysis of the density", "program": "our DFT code", "known_error": "In our tests on over 100 crystals, our DFT code's and VASP's mean charges of an element differed by 0.01 e in the median, and by about 0.3 e at most, in perchlorates, where our DFT code's match a calculation with all the electrons."}, "notes": ["Sites are numbered by element in the order of the structure's list, and are given only where an element's atoms differ by 0.05 e or more.", "A Bader charge is not an oxidation state: in a salt it's usually smaller, and in an alloy it also counts how the atoms share the space.", "Our own script averages the atoms' charges, and gives any maximum of the density on a bond between two like atoms of a non-metal or metalloid to those atoms.", "Electrons between the atoms, as in an electride, count as an atom's unless the density has a maximum there."], "structure": {"cell": {"a": 4.107, "b": 12.331, "c": 6.708}, "sites": [["Mg", "2a", 0, 0, 0], ["Pd", "4l", 0, 0.5, 0.256], ["Pd", "8n", 0, 0.1683, 0.2539], ["Zn", "2d", 0, 0, 0.5], ["Zn", "4i", 0, 0.3327, 0], ["Zn", "4j", 0, 0.3341, 0.5]], "relaxed_in": "r²SCAN", "starting_structure": "a calculated one from the Alexandria database"}, "values": {"mean_charges_e": {"Mg": 1.6, "Pd": -0.62, "Zn": 0.42}, "charges_of_unlike_sites_e": {"Pd1": -0.7, "Pd2": -0.58, "Zn1": 0.46, "Zn2": 0.36, "Zn3": 0.47}, "mean_basin_volumes_Å3": {"Mg": 5.2, "Pd": 17.8, "Zn": 11.6}}, "ground_state": {"method": "r²SCAN", "program": "our DFT code", "energy_above_hull_meV_per_atom": 1, "magnetic_order": "none"}, "run_times": {"this_property": ["Our DFT code, r²SCAN single point with Bader charges (12 atoms, 480 k-points): 54 s on 4 vCPUs (AMD EPYC)."]}}